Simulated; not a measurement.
{"formula": "Mg5TiO4(BO3)2", "space_group": "Pmc2_1", "property": "refractive index and optical absorption", "method": {"name": "r²SCAN by independent particles, moved to HSE06's gap, without excitons, local fields, phonons or spin–orbit coupling", "program": "dft", "known_error": "In our tests on 54 crystals with direct gaps over 1.2 eV, it missed the refractive index measured below the gap by 3% on average, while Abbe numbers were about a quarter too high, and absorption near the edge was often only half the measured."}, "notes": ["The onsets share the error of HSE06's gap. In our tests on 25 oxides of early transition metals to which it gave 2 to 4 eV, HSE06 missed the measured gap, mostly an edge of absorption, by 0.4 eV on average, and was usually too wide."], "caution": "Some of these results are doubtful; see the notes after them.", "structure": {"cell": {"a": 3.012, "b": 9.283, "c": 12.334}, "sites": [["Mg", "2a", 0, 0.2346, 0], ["Mg", "2a", 0, 0.239, 0.2764], ["Mg", "2a", 0, 0.2367, 0.5671], ["Mg", "2b", 0.5, 0.018, 0.1629], ["Mg", "2b", 0.5, 0.2302, 0.7763], ["Ti", "2b", 0.5, 0.4915, 0.3969], ["B", "2b", 0.5, 0.0287, 0.4206], ["B", "2b", 0.5, 0.4836, 0.1412], ["O", "2a", 0, 0.133, 0.7068], ["O", "2a", 0, 0.1525, 0.1371], ["O", "2a", 0, 0.3658, 0.4251], ["O", "2a", 0, 0.3738, 0.8602], ["O", "2b", 0.5, 0.1066, 0.326], ["O", "2b", 0.5, 0.1029, 0.5169], ["O", "2b", 0.5, 0.1221, 0.9218], ["O", "2b", 0.5, 0.371, 0.638], ["O", "2b", 0.5, 0.4085, 0.0417], ["O", "2b", 0.5, 0.4101, 0.2409]], "relaxed_in": "r²SCAN", "starting_structure": "a calculated one from the Materials Project"}, "values": {"refractive_index_at_long_wavelengths": 1.83, "electronic_permittivity": 3.36, "refractive_index_at_589_nm": 1.89, "refractive_index_at_589_nm_by_polarisation": {"along a": 1.9, "along b": 1.9, "along c": 1.88}, "birefringence_at_long_wavelengths": 0.027, "birefringence_at_589_nm": 0.028, "abbe_number": null, "onset_of_direct_absorption_at_1_per_μm_eV": 2.69, "onset_above_band_gap_eV": 0.6, "onset_of_direct_absorption_at_10_per_μm_eV": 4.8, "direct_absorption_at_589_nm_per_μm": 0, "efficiency_of_an_ideal_solar_cell_0.5_μm_thick_by_direct_absorption_percent": 8.3}, "ground_state": {"method": "r²SCAN", "program": "dft", "energy_above_hull_meV_per_atom": 57, "magnetic_order": "none"}, "notes_on_the_results": {"notes": ["Every transition is moved up by 1.15 eV, which makes the least direct gap 2.19 eV, as in HSE06. The band gap in HSE06 is 2.08 eV, and without phonons nothing is absorbed between the two.", "The transition across r²SCAN's least direct gap, at Γ, is forbidden or nearly so: its Kane energy 2|p|²/m is under 0.01 eV. The first transition at that point whose mean Kane energy is 1 eV or more lies 3.01 eV higher.", "Direct absorption that is under 1 per μm, but can still matter in a thick piece, begins at the least direct gap of 2.19 eV.", "Some polarisation reaches 1 per μm at 2.49 eV, and each has done so by 2.71 eV. But they don't all reach it at once until 3.02 eV. By axis, it is first reached at 2.49 eV along a, 2.64 eV along b and 2.71 eV along c.", "Up to 9 eV, the mean ε₂, smoothed by 0.1 eV, has peaks of 0.68 at 3.4 eV, 1.8 at 5.4 eV and 2.7 at 8.4 eV.", "The mean index rises by 0.0700 from 656 to 486 nm, for an Abbe number of 12.8, which doesn't count, since the crystal absorbs at or near those wavelengths.", "Sunlight (AM1.5G) offers 12.8 mA/cm² above the band gap of 2.08 eV, of which a film 500 nm thick on a mirror, with no reflection at its front, absorbs 5.1 by direct transitions. With only the radiative loss of a perfect absorber with that gap, a film's efficiency would be 8.3%. That is as uncertain as the absorption near the edge.", "The shift exceeds the gap that it corrects, so the strength of the absorption near the edge is uncertain.", "The remaining notes are on the crystal's structure and ground state.", "At its size, the gap in r²SCAN is typically 20 to 40% too narrow, by our tests, and can be under half the real one."]}, "run_times": {"this_property": ["HSE06 single point with band energies (36 atoms, 81 k-points, bands at 8 k-points): 85 s on 16 vCPUs (AMD EPYC).", "r²SCAN single point with independent-particle optics (36 atoms, 96 k-points, 48-point k-mesh for the optics, 224 bands, k·p interpolation between the k-points): 49 s on 16 vCPUs (AMD EPYC).", "r²SCAN single point with independent-particle optics (36 atoms, 96 k-points, 1 k-point for the optics, 54 empty bands): 29 s on 16 vCPUs (AMD EPYC).", "Together these used 43 vCPU-minutes."]}}